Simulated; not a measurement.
{"formula": "Cr2W3O12", "space_group": "R-3", "property": "magnetic ground state among collinear orders", "method": {"name": "r²SCAN+U (U = 1 eV on Cr and 3 eV on W)", "program": "dft", "known_error": "On oxides and halides with a U in our tests, it told rightly whether a magnet has a net moment or is an antiferromagnet in 158 of 184, missed measured ordered moments by 0.3 μB on average, and gave an order to 10 of 11 that really have none. Its competing phases and elements may have used any of our builds. Put on one zero, their energies agreed within 0.13 meV per atom in nine of ten, but about one magnetic run in fifty ended in another state."}, "notes": ["The moments are spins alone, and a site's is that within a sphere whose radius is about 0.4 of its atom's shortest bond.", "A label such as Cr1 counts that element's sites, in the structure's order.", "The values with spin–orbit coupling rest on a further run, with no atom moved and the spins started along c. All the others leave it out.", "In our tests on oxides, the gap in r²SCAN with a U missed measured ones by 0.5 eV on average, and was about as often too wide as too narrow."], "caution": "Some of these results are doubtful; see the notes after them.", "structure": {"cell": {"a": 9.197, "c": 23.714}, "sites": [["Cr", "6c", 0, 0, 0.1409], ["Cr", "6c", 0, 0, 0.3568], ["W", "18f", 0.0008, 0.2812, 0.7495], ["O", "18f", 0.0245, 0.8395, 0.1892], ["O", "18f", -0.0124, 0.1657, 0.0932], ["O", "18f", 0.0565, 0.195, 0.6919], ["O", "18f", 0.0551, 0.1977, 0.4029]], "relaxed_in": "r²SCAN+U (U = 1 eV on Cr and 3 eV on W)", "starting_structure": "a calculated one from the Materials Project"}, "values": {"magnetic_order": "antiferromagnetic", "kind_of_order_is_decided_in_this_method": true, "net_moment_μB_per_formula_unit": 0.0, "site_moments_μB": {"Cr1": [2.37, -2.37], "Cr2": [2.39, -2.39]}, "with_spin_orbit": {"sizes_of_spin_moments_μB": {"Cr": 2.38}}, "without_it_on_the_same_k_points": {"sizes_of_spin_moments_μB": {"Cr": 2.38}}, "list_of_orders": [{"order": "the ground state's order (spins opposed in none of the Cr1–Cr2 pairs at 5.12 Å, all of the Cr2–Cr2 pairs at 5.43 Å and all of the Cr1–Cr1 pairs at 5.45 Å)", "energy_meV_per_magnetic_atom": -6.7}, {"order": "spins opposed in all of the Cr1–Cr2 pairs at 5.12 Å, none of the Cr2–Cr2 pairs at 5.43 Å and none of the Cr1–Cr1 pairs at 5.45 Å", "energy_meV_per_magnetic_atom": -6.6}, {"order": "spins opposed in none of the Cr1–Cr2 pairs at 5.12 Å, 2/3 of the Cr2–Cr2 pairs at 5.43 Å and 2/3 of the Cr1–Cr1 pairs at 5.45 Å", "energy_meV_per_magnetic_atom": -5.1}, {"order": "parallel spins", "energy_meV_per_magnetic_atom": 0}]}, "ground_state": {"method": "r²SCAN+U", "program": "dft", "energy_above_hull_meV_per_atom": 45}, "notes_on_the_results": {"notes": ["By their coarse meshes of k-points, the list's energies can be several meV off.", "Spins are parallel out to 5.12 Å, and opposed in all of the Cr2–Cr2 pairs at 5.43 Å and in all of the Cr1–Cr1 pairs at 5.45 Å. The spins form (101) layers 1.6 to 2.2 Å apart, two up and two down.", "This is the lowest state found from 19 collinear starts. The list's distances and energies, per Cr, are from rougher runs with fewer k-points, on the structure relaxed from parallel spins. With the full k-points, and relaxed only where that promised a gain, this state lies 6.7 meV per Cr below parallel spins. Relaxing this order promised next to no gain, so its structure is the one to which the parallel start relaxed. The list leaves out further states, from −5.0 up."]}}